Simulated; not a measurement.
{"formula": "CaZnGe", "space_group": "P6_3/mmc", "property": "Bader charges", "method": {"name": "r²SCAN, with Bader's analysis of the density", "program": "our DFT code", "known_error": "In our tests on over 100 crystals, our DFT code's and VASP's mean charges of an element differed by 0.01 e in the median, and by about 0.3 e at most, in perchlorates, where our DFT code's match a calculation with all the electrons."}, "notes": ["A Bader charge is not an oxidation state: in a salt it's usually smaller, and in an alloy it also counts how the atoms share the space.", "Our own script averages the atoms' charges, and gives any maximum of the density on a bond between two like atoms of a non-metal or metalloid to those atoms.", "Electrons between the atoms, as in an electride, count as an atom's unless the density has a maximum there."], "caution": "The crystal's structure or ground state is in some doubt; see the notes after the results.", "values": {"mean_charges_e": {"Ca": 1.42, "Zn": -0.12, "Ge": -1.3}, "mean_basin_volumes_Å3": {"Ca": 14.4, "Zn": 19.6, "Ge": 30.8}}, "structure": {"cell": {"a": 4.256, "c": 8.266}, "sites": [["Ca", "2a", 0, 0, 0], ["Zn", "2c", "1/3", "2/3", 0.25], ["Ge", "2d", "1/3", "2/3", 0.75]], "relaxed_in": "r²SCAN", "starting_structure": "a calculated one from the Materials Project"}, "ground_state": {"method": "r²SCAN", "program": "our DFT code", "energy_above_hull_meV_per_atom": 0, "magnetic_order": "none"}, "notes_on_the_results": {"notes": ["The remaining notes are on the crystal's structure and ground state.", "Learned potentials relaxed some other structures of this formula and put them higher, and DFT didn't calculate them, so one may still be lower."]}, "run_times": {"this_property": ["Our DFT code, r²SCAN single point with Bader charges (6 atoms, 864 k-points): 9 s on 4 vCPUs (AMD EPYC)."]}}